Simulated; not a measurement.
{"material": "amorphous SiO₂/largely crystalline HfO₂ with an oxide layer of Bi, at 10.9×10¹⁴ cations/cm²", "family": "thinner and thicker dipole layers between amorphous silica and largely crystalline hafnia", "design": {"dopant": "Bi", "codopant": null, "share": 50, "cations": 12}, "added_cations_1e14_per_cm2": {"Bi": 10.88}, "method": "Learned potentials made this structure. NEP89 quenched the two films, and PET-MAD relaxed them, and then, with every mass set to 25 u, melted the middle of the stack at 5000 K, held it at 3200 K for 4.5 ps, cooled it to 1400 K in 9 ps and then to 100 K, and relaxed it. r²SCAN at 500 eV (PAW, Γ point, dipole correction) then relaxed it for up to 12 steps, towards 0.12 eV/Å. Atoms tagged 0 stayed where the potentials put them, and those tagged 2 moved as one body. The undoped stacks' and crystalline oxides' values were calculated beforehand in the DFT code, with the same PAW files. A threshold shift is the vacuum step of a blank, which is the same stack with a layer of HfO₂, less this stack's. The blank's layer has as many cations as this one. What HSE06 adds to the blank is taken from a blank with eight. No cell was tested for whether bonds still join the silica to the hafnia.", "check_against_measurements": "At this dose the method failed its check. With La, Al and Y, mean shifts from the blank were 0.37 V off, where predicting no shift gives 0.29, though the three came out in the measured order. From the stack with no layer, which wasn't the check's zero, they were 0.20 V off. The measured values were interpolated or scaled from other doses, and the other elements and quantities are unchecked at this one. No measured shift was compared for Bi.", "limits": "There is no silicon channel, gate metal or fixed charge, and the layer was put at the interface by hand. The potentials have no explicit long-range electrostatics. PET-MAD's energies favour large dipoles more than r²SCAN's do, so it probably exaggerates differences between layers. The slab's free faces can set its gap. The melt's height is fixed by an assumed volume for each oxide, which the added thickness mostly repeats.", "note": "This is one small glass. Its step scatters from glass to glass by 0.6 to 1.2 V, depending on the layer, so only the mean of many is a prediction. A state's shares are as the DFT code divides it among the atoms, and another division would give other shares.", "zero_of_the_shifts": "The blank only adds HfO₂ to HfO₂, which should shift nothing, yet its vacuum step lies 0.41 ± 0.05 V from that of the stack with no layer, for an unknown cause. So the zero of these shifts is unsure by about that much, and those from the blank were mostly more negative than the measured ones.", "threshold_shift_of_all_cells_V": {"mean": -0.987, "standard_error": 0.062, "cells": 127, "mean_from_the_stack_with_no_layer": -0.577}, "r2SCAN": {"vacuum_step_hafnia_less_silica_eV": -0.38, "slab_gap_eV": 3.135, "highest_filled_state_shares": {"O": 0.91, "Si": 0.0, "Hf": 0.04, "Bi": 0.05}, "lowest_empty_state_shares": {"O": 0.41, "Si": 0.02, "Hf": 0.01, "Bi": 0.57}, "threshold_shift_V": -1.567, "largest_force_left_eV_per_angstrom": 0.092, "dopants": {"Bi": {"effective_coordination_number": 3.44, "oxygen_bond_angstrom": 2.172, "share_of_its_oxygens_on_Si": 0.33, "share_of_its_oxygens_on_Hf": 0.55}}, "Si_O_Si_bridges": 42, "oxygens_on_one_Si": 12, "O_O_bonds": 0}, "structure_from_the_learned_potentials": {"cell_angstrom": [10.5, 10.5, 31.0], "elements": "O O O O O Si O Si O O O O Si O Si O Si O Si O O O O Si O Si Si Si O Si O O O Si O Si Si O Si Si O O Si O O Si O Si O O O O O O O Si Si O O O O Si O O O O O O Si O O Si O O O O Hf O Hf Hf Hf Hf O O O O O O O Hf O O O O O O Hf O Hf Hf O O O O O O Hf O O O O Hf O Hf O O O Hf O Hf O O O O Hf O O O O O Hf Hf Hf O O Hf Hf O O Hf O Hf Hf Hf O O Bi O O O O O Bi Bi Bi Bi Bi O O Bi O Bi O O Bi O Bi Bi O O Bi O O O", "tags": "111010001010100110011111111010010001111111010010001100111010000001000010112111222221212221211121221211112122112121212222221122122212111112112112111111111111111111111111111111", "positions_angstrom": [[3.702, 2.061, 9.794], [2.584, 7.845, 9.948], [7.981, 6.729, 12.553], [7.817, 4.798, 7.919], [9.488, 9.006, 13.556], [1.522, 1.25, 6.168], [5.402, 3.393, 7.662], [4.64, 0.647, 6.3], [7.109, 0.895, 15.014], [2.52, 8.545, 5.348], [4.218, 4.568, 9.733], [1.077, 5.396, 6.649], [4.189, 0.632, 9.27], [9.558, 6.74, 7.88], [8.636, 4.002, 6.763], [9.456, 1.012, 9.196], [2.441, 7.757, 11.584], [3.071, 0.876, 6.054], [10.462, 2.067, 8.522], [3.698, 8.189, 12.472], [1.211, 8.759, 12.038], [7.662, 6.745, 9.812], [5.423, 2.942, 11.557], [10.179, 9.22, 12.098], [7.532, 0.568, 10.789], [0.165, 2.027, 16.818], [5.633, 0.661, 14.341], [1.106, 8.886, 6.066], [9.34, 8.386, 10.974], [4.436, 5.568, 5.667], [0.708, 10.421, 5.606], [0.6, 2.955, 9.746], [4.964, 9.688, 5.666], [10.241, 6.297, 6.461], [1.336, 2.779, 5.563], [6.291, 10.221, 11.345], [1.956, 4.714, 12.52], [10.018, 0.308, 11.737], [4.084, 3.286, 10.762], [9.014, 1.112, 10.742], [2.019, 6.221, 11.936], [9.503, 5.02, 9.983], [2.011, 4.146, 6.195], [9.017, 2.69, 11.233], [1.316, 8.785, 7.692], [4.153, 4.334, 8.147], [8.129, 2.753, 19.107], [5.995, 3.208, 6.138], [0.04, 7.7, 5.683], [4.352, 5.691, 7.288], [0.402, 4.245, 12.157], [7.537, 3.664, 13.931], [7.597, 3.036, 6.032], [9.241, 5.176, 5.794], [2.845, 10.28, 9.114], [10.178, 3.79, 10.784], [7.931, 7.617, 11.166], [9.753, 3.099, 7.504], [5.955, 0.271, 12.79], [5.626, 4.54, 5.273], [3.855, 8.33, 7.587], [4.02, 8.399, 5.957], [4.667, 7.1, 5.221], [5.421, 1.825, 5.534], [1.115, 1.322, 7.713], [5.071, 10.35, 10.348], [2.792, 3.655, 7.548], [5.012, 0.698, 7.884], [2.661, 8.774, 8.61], [3.067, 4.83, 5.153], [2.86, 3.641, 11.731], [8.626, 5.834, 8.849], [2.728, 0.946, 19.298], [2.671, 4.865, 19.684], [2.206, 2.052, 25.845], [4.193, 9.595, 20.166], [3.927, 0.914, 21.291], [5.747, 0.343, 22.184], [7.456, 8.449, 25.418], [2.204, 5.863, 24.323], [0.455, 8.45, 25.421], [0.456, 3.199, 25.421], [7.456, 6.976, 24.03], [9.133, 0.664, 22.176], [0.455, 9.701, 23.836], [2.287, 8.145, 21.648], [0.456, 1.728, 24.031], [5.706, 7.304, 25.844], [0.456, 4.451, 23.838], [4.587, 0.086, 18.385], [9.203, 9.743, 25.792], [4.614, 1.926, 14.439], [2.107, 5.429, 22.14], [7.352, 7.55, 15.548], [9.204, 2.052, 25.844], [8.014, 0.188, 19.836], [3.956, 8.449, 25.422], [7.454, 1.727, 24.03], [5.929, 3.008, 18.665], [5.704, 5.863, 24.323], [6.03, 9.188, 17.928], [3.341, 2.838, 21.125], [5.722, 5.683, 22.283], [7.032, 8.121, 20.859], [2.205, 7.303, 25.847], [9.312, 8.611, 21.859], [5.704, 0.614, 24.32], [9.205, 7.302, 25.846], [8.962, 3.29, 21.651], [7.938, 5.531, 19.887], [3.953, 4.449, 23.839], [0.729, 9.416, 21.769], [7.455, 9.7, 23.835], [2.017, 6.815, 20.094], [3.953, 9.699, 23.837], [8.513, 7.7, 18.36], [2.203, 9.744, 25.795], [2.204, 0.614, 24.321], [0.455, 6.977, 24.032], [9.205, 0.614, 24.319], [5.705, 2.053, 25.845], [5.704, 4.495, 25.797], [5.222, 1.425, 19.778], [9.129, 5.809, 22.181], [7.455, 3.199, 25.421], [3.955, 1.727, 24.032], [0.411, 8.25, 19.909], [3.955, 6.976, 24.034], [7.453, 4.45, 23.838], [2.202, 4.494, 25.798], [7.401, 4.62, 21.617], [9.205, 5.863, 24.322], [7.589, 9.849, 21.682], [0.403, 0.245, 20.333], [0.155, 5.815, 20.146], [2.404, 3.007, 19.064], [4.008, 4.731, 21.441], [9.204, 4.492, 25.794], [2.212, 0.373, 22.245], [9.467, 1.689, 20.385], [5.706, 9.745, 25.794], [0.238, 4.485, 21.656], [9.048, 7.27, 20.345], [3.955, 3.198, 25.422], [0.689, 0.992, 15.696], [6.709, 8.65, 11.392], [6.76, 4.456, 12.17], [1.228, 3.091, 17.399], [10.128, 1.155, 18.113], [3.151, 10.406, 16.978], [2.349, 4.595, 14.084], [1.46, 8.458, 15.543], [2.238, 6.747, 16.415], [6.603, 7.128, 17.66], [2.431, 10.287, 15.043], [5.209, 7.752, 13.984], [8.727, 2.013, 14.272], [6.143, 1.268, 17.52], [2.472, 7.614, 18.287], [4.705, 8.153, 21.709], [0.586, 3.02, 20.273], [4.303, 4.03, 14.93], [6.831, 4.511, 17.483], [4.199, 6.888, 15.648], [7.8, 10.455, 17.703], [5.223, 5.213, 13.409], [8.808, 4.464, 18.133], [1.186, 9.961, 18.486], [4.099, 6.587, 20.474], [9.335, 2.784, 16.183], [9.038, 7.142, 14.411], [4.88, 9.811, 14.89], [4.102, 3.234, 17.967], [5.805, 3.894, 20.535]]}, "structure_after_r2SCAN": {"cell_angstrom": [10.5, 10.5, 31.0], "elements": "O O O O O Si O Si O O O O Si O Si O Si O Si O O O O Si O Si Si Si O Si O O O Si O Si Si O Si Si O O Si O O Si O Si O O O O O O O Si Si O O O O Si O O O O O O Si O O Si O O O O Hf O Hf Hf Hf Hf O O O O O O O Hf O O O O O O Hf O Hf Hf O O O O O O Hf O O O O Hf O Hf O O O Hf O Hf O O O O Hf O O O O O Hf Hf Hf O O Hf Hf O O Hf O Hf Hf Hf O O Bi O O O O O Bi Bi Bi Bi Bi O O Bi O Bi O O Bi O Bi Bi O O Bi O O O", "tags": "111010001010100110011111111010010001111111010010001100111010000001000010112111222221212221211121221211112122112121212222221122122212111112112112111111111111111111111111111111", "positions_angstrom": [[3.67, 2.053, 9.78], [2.543, 7.84, 9.931], [8.01, 6.731, 12.505], [7.817, 4.798, 7.919], [9.332, 9.116, 13.458], [1.522, 1.25, 6.168], [5.402, 3.393, 7.662], [4.64, 0.647, 6.3], [6.965, 0.877, 14.905], [2.52, 8.545, 5.348], [4.199, 4.564, 9.728], [1.077, 5.396, 6.649], [4.173, 0.633, 9.258], [9.558, 6.74, 7.88], [8.636, 4.002, 6.763], [9.395, 1.036, 9.145], [2.362, 7.75, 11.565], [3.071, 0.876, 6.054], [10.462, 2.067, 8.522], [3.593, 8.246, 12.442], [1.108, 8.722, 12.004], [7.642, 6.738, 9.786], [5.371, 2.95, 11.54], [10.102, 9.258, 12.032], [7.525, 0.558, 10.866], [-0.08, 2.121, 16.535], [5.463, 0.672, 14.274], [1.106, 8.886, 6.066], [9.268, 8.451, 10.888], [4.436, 5.568, 5.667], [0.708, 10.421, 5.606], [0.59, 2.941, 9.752], [4.964, 9.688, 5.666], [10.241, 6.297, 6.461], [1.336, 2.779, 5.563], [6.251, 10.196, 11.331], [1.915, 4.707, 12.516], [10.056, 0.347, 11.641], [4.03, 3.28, 10.753], [8.987, 1.13, 10.702], [1.981, 6.206, 11.91], [9.52, 5.034, 9.966], [2.011, 4.146, 6.195], [8.966, 2.712, 11.173], [1.316, 8.785, 7.692], [4.153, 4.334, 8.147], [7.812, 2.858, 18.756], [5.995, 3.208, 6.138], [0.04, 7.7, 5.683], [4.352, 5.691, 7.288], [0.358, 4.237, 12.155], [7.334, 3.657, 13.803], [7.597, 3.036, 6.032], [9.241, 5.176, 5.794], [2.831, 10.283, 9.098], [10.158, 3.792, 10.774], [7.903, 7.624, 11.135], [9.753, 3.099, 7.504], [5.793, 0.244, 12.735], [5.626, 4.54, 5.273], [3.855, 8.33, 7.587], [4.02, 8.399, 5.957], [4.667, 7.1, 5.221], [5.421, 1.825, 5.534], [1.115, 1.322, 7.713], [5.084, 10.325, 10.277], [2.792, 3.655, 7.548], [5.012, 0.698, 7.884], [2.661, 8.774, 8.61], [3.067, 4.83, 5.153], [2.792, 3.632, 11.696], [8.626, 5.834, 8.849], [2.379, 1.023, 18.991], [2.36, 4.973, 19.35], [1.846, 2.175, 25.524], [3.856, 9.692, 19.894], [3.586, 1.012, 21.017], [5.413, 0.479, 21.868], [7.095, 8.573, 25.098], [1.844, 5.987, 24.002], [0.095, 8.574, 25.1], [0.096, 3.323, 25.1], [7.096, 7.1, 23.71], [8.768, 0.795, 21.855], [0.094, 9.825, 23.515], [1.973, 8.244, 21.37], [0.096, 1.852, 23.71], [5.346, 7.428, 25.524], [0.096, 4.574, 23.517], [4.266, 0.16, 18.1], [8.843, 9.867, 25.471], [4.467, 1.951, 14.352], [1.758, 5.54, 21.796], [7.165, 7.625, 15.459], [8.844, 2.175, 25.523], [7.674, 0.32, 19.525], [3.596, 8.573, 25.101], [7.094, 1.85, 23.709], [5.623, 3.058, 18.381], [5.344, 5.986, 24.002], [5.712, 9.263, 17.691], [3.035, 2.944, 20.824], [5.383, 5.791, 21.958], [6.693, 8.237, 20.494], [1.845, 7.426, 25.526], [8.962, 8.74, 21.55], [5.344, 0.737, 23.999], [8.845, 7.426, 25.525], [8.611, 3.421, 21.293], [7.578, 5.667, 19.511], [3.593, 4.573, 23.518], [0.406, 9.52, 21.475], [7.094, 9.824, 23.514], [1.691, 6.907, 19.816], [3.593, 9.823, 23.516], [8.225, 7.905, 18.12], [1.842, 9.868, 25.474], [1.844, 0.738, 24.0], [0.095, 7.101, 23.711], [8.845, 0.738, 23.998], [5.345, 2.177, 25.524], [5.344, 4.618, 25.476], [4.849, 1.523, 19.477], [8.77, 5.936, 21.839], [7.095, 3.322, 25.1], [3.595, 1.851, 23.711], [0.108, 8.335, 19.646], [3.595, 7.099, 23.714], [7.093, 4.574, 23.517], [1.842, 4.618, 25.477], [7.061, 4.751, 21.292], [8.845, 5.987, 24.001], [7.246, 9.962, 21.358], [0.044, 0.323, 20.023], [-0.183, 5.888, 19.814], [2.11, 3.105, 18.782], [3.676, 4.831, 21.147], [8.844, 4.616, 25.473], [1.846, 0.494, 21.921], [9.143, 1.795, 20.065], [5.345, 9.868, 25.473], [-0.106, 4.582, 21.334], [8.757, 7.381, 20.059], [3.595, 3.322, 25.101], [0.447, 1.062, 15.432], [6.658, 8.625, 11.376], [6.627, 4.553, 12.094], [0.955, 3.203, 17.116], [9.832, 1.279, 17.819], [2.812, 10.472, 16.718], [2.311, 4.586, 14.068], [1.309, 8.466, 15.212], [2.054, 6.781, 16.171], [6.292, 7.213, 17.621], [2.22, 10.339, 14.758], [5.107, 7.781, 13.939], [8.537, 2.003, 14.052], [5.82, 1.316, 17.234], [2.159, 7.711, 18.018], [4.385, 8.252, 21.404], [0.29, 3.104, 19.998], [4.3, 4.053, 14.928], [6.456, 4.549, 17.103], [4.073, 6.933, 15.583], [7.496, 10.483, 17.399], [5.116, 5.307, 13.333], [8.442, 4.558, 17.754], [0.852, 10.065, 18.186], [3.78, 6.694, 20.171], [9.117, 2.901, 15.879], [8.917, 7.283, 14.419], [4.678, 9.845, 14.822], [3.802, 3.31, 17.634], [5.487, 3.992, 20.221]]}, "run_times": ["melt and quench of 2 cells with the learned potential PET-MAD, 64 runs (174 atoms): 2,103 to 5,799 s each on 4 vCPUs (AMD EPYC, Intel Xeon).", "r²SCAN relaxation, 127 runs (174 atoms): 125 to 728 s each on 16 vCPUs (AMD EPYC, Intel Xeon).", "HSE06 single point, 4 runs (174 atoms): 515 to 901 s each on 16 vCPUs (AMD EPYC)."]}